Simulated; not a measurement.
{"formula": "MoSe2", "space_group": "P6_3/mmc", "property": "the band gap in LAK, TASK, mTASK or HLE17, semilocal stand-ins for a hybrid", "method": {"name": "a meta-GGA made for gaps, starting from the crystal as relaxed in r²SCAN+rVV10", "program": "VASP 6.6.1", "settings": {"functional": "HLE17"}, "run_in": "HLE17", "in_general": "Each meta-GGA is self-consistent on the ground state's structure and magnetic order, without spin–orbit coupling. In our tests against measured gaps, mean errors for s–p semiconductors and wide-gap insulators were: TASK +0.1 and −0.5 eV, mTASK +0.4 and +0.5, LAK −0.2 and −2.4, HLE17 −0.3 and −1.7, and r²SCAN −0.6 and −2.5. All were low for oxides with empty d shells, and TASK averaged −0.7 in oxides and fluorides. VASP gives the levels, and our own scripts find the band edges. Any check in GPAW calls Libxc through a wrapper of our own for LAK and HLE17, and makes some of its PAW files afresh.", "caveats": ["HLE17's authors scaled its exchange and correlation empirically, partly to match semiconductors' measured band gaps, and this crystal may have been among those used."]}, "structure": {"cell": {"a": 3.305, "c": 13.092}, "sites": [["Mo", "2c", "1/3", "2/3", 0.25], ["Se", "4f", "1/3", "2/3", 0.6234]], "relaxed_in": "r²SCAN+rVV10", "starting_structure": "a calculated one from the Materials Project"}, "values": {"band_gap_in_HLE17_in_eV": 1.06, "excess_of_the_least_direct_gap_over_the_band_gap_in_HLE17_in_eV": 0.24}, "notes_on_the_results": {"notes": ["Band gap in HLE17, by VASP, on the structure that r²SCAN+rVV10 gave: 1.06 eV, indirect, from Γ to K. The least direct gap is 1.29 eV, at K.", "Band gap in r²SCAN+rVV10 itself, by our DFT code in the ground state: 0.98 eV, indirect, from Γ to a point near k = (0.18, 0.18, 0). Here k is in the reciprocal axes of the conventional cell."]}, "run_times": {"this_calculation": ["VASP, HLE17 ground state and band-edge search (6 atoms, 243 k-points): 2.6 min on 16 vCPUs (AMD EPYC)."]}}